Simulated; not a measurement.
{"formula": "MnRh6Sn", "space_group": "P4/mmm", "property": "orbital make-up of the electronic states", "method": {"name": "r²SCAN, with Löwdin's projections of the states", "program": "our DFT code", "known_error": "In our tests on 61 crystals, our DFT code and VASP agreed within 0.05 eV on a centre and 1 point on a share nine times in ten, but another choice of orbitals often changes a share by 10 to 60% of itself, and typically moves a centre by 0.1 eV, or by 0.3 for an early metal's d and 0.7 for a metal's p."}, "notes": ["Our DFT code projects the states on free atoms' orbitals, made orthogonal by Löwdin's method, and our own script averages over energy, so counts and shares are approximate.", "A shell's centre is the mean energy of the middle 80% of its filled states, over all its element's atoms, and its marks are the means around their 10% and 90% points. Its count includes its share of the bonds, so a formally empty shell has one too.", "Energies are from the Fermi level, and states are counted down to −12 eV, or −17 for Sn 5s and Sn 5p. A shell may have gaps between its marks, so its centre is a mean and needn't be a level. Weight in a distant band can pull a mark far out, and the centre too.", "Densities of states are of both spins, and are converged to about 5%, except beside narrow peaks and in dips. Those at the Fermi level are averaged over about 0.1 eV, so beside a steep edge they take in its tail.", "The rest of the states lies in shells that aren't named, such as most elements' outer s, or in no orbital, as between the atoms. Most metals' empty p shells aren't projected on, so their neighbours' counts and shares take in part of that weight.", "These states are calculated without spin–orbit coupling, which would split Sn 5p.", "The remaining notes are on the crystal's structure and ground state.", "r²SCAN can give a metal moments that are too large, or that the real one lacks, and can choose the wrong order."], "values": {"filled_shells": {"Mn 3d": {"electrons_per_atom": 5.5, "centre_eV": -2.82, "lower_mark_eV": -4.8, "upper_mark_eV": -0.8}, "Rh 4d": {"electrons_per_atom": 8.3, "centre_eV": -2.67, "lower_mark_eV": -4.9, "upper_mark_eV": -0.6}, "Sn 5s": {"electrons_per_atom": 1.3, "centre_eV": -8.59, "lower_mark_eV": -9.9, "upper_mark_eV": -2.8}, "Sn 5p": {"electrons_per_atom": 2.6, "centre_eV": -4.41, "lower_mark_eV": -6.1, "upper_mark_eV": -1.6}}, "states_at_the_fermi_level_per_eV_per_atom": 0.85, "mean_states_per_eV_per_atom_in_ranges_from_the_fermi_level": {"−1.5 to 0 eV": 1.45, "−0.3 to 0 eV": 1.02, "0 to 0.3 eV": 0.8, "0 to 1.5 eV": 0.68}, "shares_at_the_fermi_level_percent": {"Rh 4d": 80, "Mn 3d": 8, "Sn 5p": 2, "Sn 5s": 1, "the rest": 9}, "states_at_the_fermi_level_per_eV_per_atom_of_its_element": {"Mn 3d": 0.57, "Rh 4d": 0.91, "Sn 5s": 0.084, "Sn 5p": 0.12}}, "structure": {"cell": {"a": 3.872, "c": 7.674}, "sites": [["Mn", "1a", 0, 0, 0], ["Rh", "1c", 0.5, 0.5, 0], ["Rh", "1d", 0.5, 0.5, 0.5], ["Rh", "4i", 0, 0.5, 0.2394], ["Sn", "1b", 0, 0, 0.5]], "relaxed_in": "r²SCAN", "starting_structure": "a calculated one from the Alexandria database"}, "ground_state": {"method": "r²SCAN", "program": "our DFT code", "energy_above_hull_meV_per_atom": 65, "magnetic_order": "antiferromagnetic"}, "notes_on_the_results": {"notes": ["Within 1.5 eV of the Fermi level the density of states, per eV and atom and averaged over about 0.1 eV, is highest (1.87) at −0.95 eV. Within 1.5 eV of the Fermi level it is lowest (0.18) at the upper end of that range."]}, "run_times": {"this_property": ["Our DFT code, r²SCAN single point with density of states (16 atoms, 225 k-points, 1,700-point k-mesh for the density of states, spin-polarised): 74 s on 16 vCPUs (AMD EPYC)."]}}